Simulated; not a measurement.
{"formula": "Hf4CrZn3", "space_group": "P4/mmm", "property": "optical response and colour of a metal", "method": {"name": "r²SCAN", "program": "dft", "known_error": "In our tests on 21 metals, its reflectance near 633 nm missed the measured one by 4 percentage points in the median, but by 19 to 28 in copper, TiN and AuAl₂, and in an earlier test by 38 in VN."}, "notes": ["The spectrum is that of independent particles, without local fields or spin–orbit coupling. The free electrons' damping isn't calculated, but taken as 0.1 eV. The transitions between bands are smeared by 0.1 eV, and their lifetimes, which would smooth peaks and dips, are left out.", "A reflectance is a flat surface's at normal incidence, and the colour is that of its mirror reflection in daylight. They and ε are means over polarisations. The film is free-standing and has that mean ε, and the sunlight is AM1.5G. The sphere is far smaller than the wavelength, and a value for a range is a mean over photon energy.", "These are the figures of the magnetic order that is given, and can change much with that order. The plasma energy and colour can be far off if the moments are false.", "The lowest plasmon is taken as the first energy at which ε₁ rises through zero with an ε₂ under 2, or under 5 if that zero is sharp. The strongest peak of energy loss can lie far higher. Over 8 eV ε₁ often grazes zero, so the plasmon can be many eV wide, and another zero could have counted. Its energy hasn't been tested against measurement.", "The remaining notes are on the crystal's structure and ground state.", "r²SCAN puts the magnetic metals Cr, Fe and Co too low in energy beside many of their compounds, so one that has been made can seem unstable, most of all where that element is among its competing phases.", "r²SCAN can give a metal moments that are too large, or that the real one lacks, and can choose the wrong order."], "caution": "The crystal's structure or ground state is in some doubt; see the notes after the results.", "structure": {"cell": {"a": 3.253, "c": 13.279}, "sites": [["Hf", "2g", 0, 0, 0.1215], ["Hf", "2g", 0, 0, 0.3743], ["Cr", "1c", 0.5, 0.5, 0], ["Zn", "1d", 0.5, 0.5, 0.5], ["Zn", "2h", 0.5, 0.5, 0.2493]], "relaxed_in": "r²SCAN", "starting_structure": "a calculated one from the Alexandria database"}, "values": {"unscreened_plasma_energy_of_free_electrons_eV": 2.78, "least_unscreened_plasma_energy_over_polarisations_eV": 1.49, "polarisation_of_plasmon_and_onset": "across c", "lowest_plasmon_eV": 16.27, "interband_onset_eV": null, "reflectance_percent": {"450 nm": 51, "550 nm": 53, "633 nm": 53, "650 nm": 53}, "permittivity_at_633_nm": {"ε1": 7.6, "ε2": 24}, "interband_ε2": {"0.5 eV": 37, "0.75 eV": 34, "1 eV": 25, "1.25 eV": 25, "1.5 eV": 23, "2 eV": 24, "3 eV": 18, "5 eV": 8.2}, "colour_CIELAB": {"L*": 78, "a*": 0, "b*": 2, "C*": 2}, "sunlight_absorbed_by_an_opaque_piece_percent": 47, "daylight_through_a_10_nm_film_percent": 20, "width_of_hyperbolic_range_eV": 0.0, "absorption_of_a_small_sphere_in_water_um2_per_um3": {"400 to 700 nm": 12, "700 to 1350 nm": 4.4}, "mean_interband_ε2_from_800_to_2500_nm": 28}, "ground_state": {"method": "r²SCAN", "program": "dft", "energy_above_hull_meV_per_atom": 47, "magnetic_order": "ferromagnetic", "kind_of_order_is_decided_in_this_method": false}, "notes_on_the_results": {"notes": ["The free electrons' plasma energy is 2.78 eV (3.2 across c and 1.5 along c). The plasmon is given for light polarised across c, where the crystal conducts best. That polarisation's ε₁ first rises through zero at 0.59 eV, but with an ε₂ of 34 that is too damped to count as a plasmon. The lowest zero that is sharp, or has little loss, is the plasmon at 16.27 eV.", "For light polarised across c, the ε₂ of the transitions between bands is already over 1 at 0.3 eV, the lowest energy that is looked at, so no onset is given. A clear window, in which it stays under 1 just above the plasmon, is looked for only where the plasmon lies under 5 eV.", "The absorption of a small sphere of it in water has no strong, clear peak between 0.5 and 5 eV, but rises to 66 μm² per μm³ by 5 eV. The sphere's plasmon needs ε₁ near −3.5 and a small ε₂.", "From 7.53 eV to 8 eV, the highest that is looked at, ε₁ is negative for one polarisation and positive for another, and that is the widest of several such stretches. But to count as hyperbolic it has to be larger in size than ε₂ in both, and no such range is 0.05 eV wide. Within that stretch it comes nearest at 7.78 eV, where ε is 0.59 + 5.4i across c and −0.48 + 4.4i along c.", "The remaining notes are on the crystal's structure and ground state.", "The magnetic order is undecided, since the lowest states are too close to rank with confidence."]}, "run_times": {"this_property": ["r²SCAN single point with independent-particle optics (8 atoms, 800 k-points, 146 bands, k·p interpolation between the k-points, spin-polarised): 7.0 min on 4 vCPUs (Intel Xeon)."]}}